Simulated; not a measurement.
{"formula": "In2S3", "space_group": "I4_1md", "property": "band gap under pressure", "method": {"name": "r²SCAN+rVV10, from cells of slightly less and more volume with the shape and atoms relaxed, at 0 K", "program": "dft", "known_error": "In our tests of r²SCAN on nine mostly stiff crystals without moments, the gap's dE/d ln V was on average 1.0 eV from the measured one and its dE/dP 7 meV per GPa, though a soft crystal's error per GPa can be many times that."}, "notes": ["The remaining notes are on the crystal's structure and ground state.", "The gap in r²SCAN+rVV10 is typically 20 to 30% too narrow, by our tests."], "caution": "Some of these results are doubtful; see the notes after them.", "values": {"gap_slope_with_pressure_meV_per_GPa": null, "gap_slope_with_log_volume_eV": null, "least_direct_gap_slope_with_log_volume_eV": null, "hydrostatic_bulk_modulus_GPa": 21.3}, "measured": ["Measured on In2S3 (I41/amd): bulk modulus 57 GPa (powder, 300 K, synchrotron X-ray diffraction in a diamond anvil cell).", "Measured on In2S3 (I41/amd): bulk modulus 63 GPa (powder, high-pressure X-ray diffraction)."], "structure": {"cell": {"a": 7.224, "c": 11.431}, "sites": [["In", "8b", 0, 0.2365, 0], ["S", "4a", 0, 0, 0.621], ["S", "8b", 0, 0.2473, 0.216]], "relaxed_in": "r²SCAN+rVV10", "starting_structure": "a calculated one from the Alexandria database"}, "ground_state": {"method": "r²SCAN+rVV10", "program": "dft", "energy_above_hull_meV_per_atom": 108, "band_gap_eV": 2.25, "magnetic_order": "none"}, "notes_on_the_results": {"notes": ["With 2% less and more volume (steps of 0.02 in ln V), and the shape and atoms relaxed, the pressure changes by +0.44 and −0.41 GPa, which is a bulk modulus of 21.3 GPa. Each 1% of volume changes a by 0.30% and c by 0.40%.", "The r²SCAN+rVV10 gap changes by −2 meV when squeezed and by −7 meV when stretched. Those make no single slope. The squeezed side alone gives a dE/d ln V of 0.12 eV and the stretched side −0.34, and neither counts as a result.", "The least direct gap changes by −2 meV when squeezed and by −7 meV when stretched. Those make no single slope. The squeezed side alone gives a dE/d ln V of 0.12 eV and the stretched side −0.34, and neither counts as a result.", "The remaining notes are on the crystal's structure and ground state.", "The crystal lies 108 meV per atom above another structure of this formula, a measured one (COD 4000813) in space group I4_1/amd."]}, "run_times": {"this_property": ["r²SCAN+rVV10 relaxation in a fixed cell, 5 runs (10 atoms, 5×5×5 k-mesh): from 7 s (1 step) to 11 s (5 steps) on 16 vCPUs (AMD EPYC), summing to 47 s.", "r²SCAN+rVV10 single point with band energies, 3 runs (10 atoms, 32 k-points, bands at 32 k-points): 9 to 13 s each on 4 vCPUs (AMD EPYC), summing to 35 s.", "Together these used 15 vCPU-minutes."]}}